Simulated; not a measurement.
{"formula": "ScCo2Ga3", "space_group": "P6/mmm", "property": "optical response and colour of a metal", "method": {"name": "r²SCAN", "program": "dft", "known_error": "In our tests on 21 metals, its reflectance near 633 nm missed the measured one by 4 percentage points in the median, but by 19 to 28 in copper, TiN and AuAl₂, and in an earlier test by 38 in VN."}, "notes": ["The spectrum is that of independent particles, without local fields or spin–orbit coupling. The free electrons' damping isn't calculated, but taken as 0.1 eV. The transitions between bands are smeared by 0.1 eV, and their lifetimes, which would smooth peaks and dips, are left out.", "A reflectance is a flat surface's at normal incidence, and the colour is that of its mirror reflection in daylight. They and ε are means over polarisations. The film is free-standing and has that mean ε, and the sunlight is AM1.5G. The sphere is far smaller than the wavelength, and a value for a range is a mean over photon energy. The dip is the lowest clear local minimum from 390 to 750 nm, and its place is only rough.", "These are the figures of the magnetic order that is given, and can change much with that order. The plasma energy and colour can be far off if the moments are false.", "The lowest plasmon is taken as the first energy at which ε₁ rises through zero with an ε₂ under 2, or under 5 if that zero is sharp. The strongest peak of energy loss can lie far higher. Over 8 eV ε₁ often grazes zero, so the plasmon can be many eV wide, and another zero could have counted. Its energy hasn't been tested against measurement.", "The remaining notes are on the crystal's structure and ground state.", "r²SCAN puts the magnetic metals Cr, Fe and Co too low in energy beside many of their compounds, so one that has been made can seem unstable, most of all where that element is among its competing phases.", "r²SCAN can give a metal moments that are too large, or that the real one lacks, and can choose the wrong order."], "structure": {"cell": {"a": 5.092, "c": 3.899}, "sites": [["Sc", "1a", 0, 0, 0], ["Co", "2c", "1/3", "2/3", 0], ["Ga", "3g", 0.5, 0, 0.5]], "relaxed_in": "r²SCAN", "starting_structure": "a calculated one from the Alexandria database"}, "values": {"unscreened_plasma_energy_of_free_electrons_eV": 2.51, "least_unscreened_plasma_energy_over_polarisations_eV": 2.16, "polarisation_of_plasmon_and_onset": "along c", "lowest_plasmon_eV": 16.12, "interband_onset_eV": null, "reflectance_percent": {"450 nm": 42, "550 nm": 43, "633 nm": 52, "650 nm": 52}, "permittivity_at_633_nm": {"ε1": -0.81, "ε2": 18}, "dip_in_reflectance": {"wavelength_nm": 500, "reflectance_percent": 40}, "interband_ε2": {"0.5 eV": 65, "0.75 eV": 36, "1 eV": 34, "1.25 eV": 34, "1.5 eV": 23, "2 eV": 17, "3 eV": 15, "5 eV": 10}, "plasmonic_quality_−ε1/ε2_at_633_nm": 0.05, "colour_CIELAB": {"L*": 73, "a*": 7, "b*": 3, "C*": 8}, "sunlight_absorbed_by_an_opaque_piece_percent": 47, "daylight_through_a_10_nm_film_percent": 33, "width_of_hyperbolic_range_eV": 0.0, "absorption_of_a_small_sphere_in_water_um2_per_um3": {"400 to 700 nm": 14, "700 to 1350 nm": 5.7}, "mean_interband_ε2_from_800_to_2500_nm": 35}, "ground_state": {"method": "r²SCAN", "program": "dft", "energy_above_hull_meV_per_atom": 106, "magnetic_order": "ferrimagnetic"}, "notes_on_the_results": {"notes": ["The free electrons' plasma energy is 2.51 eV (2.2 across c and 3.1 along c). The plasmon is given for light polarised along c, where the crystal conducts best. That polarisation's ε₁ first rises through zero at 0.67 eV, but with an ε₂ of 40 that is too damped to count as a plasmon. The lowest zero that is sharp, or has little loss, is the plasmon at 16.12 eV.", "Up to 8 eV, the mean ε₂ of the transitions between bands has a local peak of 16 at 3.2 eV. For light polarised along c, the ε₂ of the transitions between bands is already over 1 at 0.3 eV, the lowest energy that is looked at, so no onset is given. A clear window, in which it stays under 1 just above the plasmon, is looked for only where the plasmon lies under 5 eV.", "At 633 nm, by axis, ε is 3.6 + 15i across c and −9.6 + 24i along c. Depending on the polarisation, it reflects 46% across c and 65% along c, a contrast of 19 points.", "The absorption of a small sphere of it in water has no strong, clear peak between 0.5 and 5 eV, but rises to 46 μm² per μm³ by 5 eV. The sphere's plasmon needs ε₁ near −3.5 and a small ε₂.", "From 3.17 eV to 4.66 eV, ε₁ is negative for one polarisation and positive for another, and that is the widest of several such stretches. But to count as hyperbolic it has to be larger in size than ε₂ in both, and no such range is 0.05 eV wide. Within that stretch it comes nearest at 3.97 eV, where ε is 2.7 + 11i across c and −2.3 + 9.3i along c.", "The remaining notes are on the crystal's structure and ground state.", "Another structure of this formula, one from Alexandria in space group Cmcm, lies 31 meV per atom below the crystal."]}, "run_times": {"this_property": ["r²SCAN single point with independent-particle optics (12 atoms, 700 k-points, 169 bands, k·p interpolation between the k-points, spin-polarised): 78 s on 16 vCPUs (Intel Xeon)."]}}